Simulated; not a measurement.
{"formula": "MnGaCl5", "space_group": "C2/c", "property": "magnetic ordering temperature, exchange couplings and magnons", "method": {"name": "r²SCAN+U+rVV10 (U = 1.7 eV on Mn) fit to collinear orders' energies, with a classical Monte Carlo", "program": "The DFT code and UppASD 6.0.2", "known_error": "On oxides and fluorides with a U it was mostly too low, and came within a quarter of the measured ordering temperature for 7 of 9 in our first test but only 1 of 11 in a second, where it gave 0.1 to 2 times the measured one, and it was far too high for a ferromagnetic iodide."}, "notes": ["These values belong to the calculated collinear order, which may well not be the real one, and another order would have others.", "The couplings are from the energies of collinear orders, with the relaxed crystal held. 16 runs were made, in cells of up to 28 atoms. The k-meshes have 16 to 32 points.", "The magnons are from linear spin-wave theory without anisotropy.", "The Curie–Weiss temperature is much rougher than an ordering temperature, and can have the wrong sign where couplings compete.", "A coupling's neighbours are the number of such pairs that an atom of its first site has, on average.", "With the same couplings, quantum spins S would have mean-field and Curie–Weiss temperatures (S + 1)/S times as large as these classical ones.", "With a U the couplings and magnons may still be too strong. Classical spins order too low, which can hide that in the temperature.", "The remaining notes are on the crystal's structure and ground state.", "In our tests on five chlorides and bromides, the gap in r²SCAN with a U was up to 1.5 eV too narrow.", "r²SCAN+U+rVV10 can choose the wrong magnetic order, or give one to a crystal that really has none."], "caution": "Some of these results are doubtful; see the notes after them.", "structure": {"cell": {"a": 9.655, "b": 9.168, "c": 9.329, "beta": 118.34}, "sites": [["Mn", "4a", 0, 0, 0], ["Ga", "4e", 0, 0.4043, 0.25], ["Cl", "4e", 0, 0.9258, 0.25], ["Cl", "8f", 0.0264, 0.2791, 0.4605], ["Cl", "8f", 0.2009, 0.446, 0.8408]], "relaxed_in": "r²SCAN+U+rVV10 (U = 1.7 eV on Mn)", "starting_structure": "a calculated one from the Alexandria database"}, "values": {"neel_temperature_K": 16, "mean_field_temperature_K": 50, "curie_weiss_temperature_K": -55, "model_keeps_the_order": true, "magnon_bandwidth_meV": 5.3, "fastest_magnon_speed_km_per_s": 3.5, "slowest_magnon_speed_km_per_s": 0.26, "mean_spins_with_what_they_induce_μB": {"Mn": 5.0}, "chief_couplings": [{"pair": "Mn–Mn", "distance_Å": 4.66, "neighbours": 2, "spins": "opposed", "J_meV": -5.91}, {"pair": "Mn–Mn", "distance_Å": 6.66, "neighbours": 2, "spins": "parallel", "J_meV": -0.24}, {"pair": "Mn–Mn", "distance_Å": 6.69, "neighbours": 4, "spins": "opposed", "J_meV": -0.13}, {"pair": "Mn–Mn", "distance_Å": 8.5, "neighbours": 2, "spins": "opposed", "J_meV": -0.58}, {"pair": "Mn–Mn", "distance_Å": 9.33, "neighbours": 2, "spins": "parallel", "J_meV": -0.06}]}, "ground_state": {"method": "r²SCAN+U+rVV10", "program": "dft", "energy_above_hull_meV_per_atom": 49, "magnetic_order": "antiferromagnetic"}, "notes_on_the_results": {"notes": ["They are fitted to E = −Σ J e·e over pairs of unit vectors, so a positive J favours parallel spins. There are 7 couplings, out to 9.3 Å, which take in those of longer bonds. Of the couplings, 2 are too small to tell from none, and taken as none. The fit misses the energies by 0.06 meV per spin, where those energies span 14 meV per spin.", "All of one atom's couplings add up to: Mn +12.9 meV. In such a sum each counts as positive where it favours this order. In the model, parallel spins lie 14 meV per spin above this order, with the structure held.", "In the model this order is stable against every small turn, so no spiral, canting or other order lies lower.", "In one direction its order has next to no stiffness, since its layers or chains are hardly coupled or since couplings cancel, and a lone layer or chain of such spins never quite orders. So the Monte Carlo's figure is only an estimate: the temperature at which the order spreads across the finite sample that was simulated, or across one of its layers. Whether and where the real crystal orders would depend on its anisotropy and on quantum fluctuations, which are left out."]}, "run_times": {"this_property": ["r²SCAN+U+rVV10 single point, 15 runs (spin-polarised): from 5 s (14 atoms, 32 k-points) to 12 s (28 atoms, 18 k-points) on 16 vCPUs (AMD EPYC), summing to 2.0 min.", "r²SCAN+U+rVV10 single point (14 atoms, 32 k-points, spin-polarised): 12 s on 4 vCPUs (AMD EPYC).", "UppASD, classical Heisenberg Monte Carlo temperature scan with the model's ground state and spin waves (2 spins and 12 couplings per cell, supercells of some thousands of spins): 18 s on 16 vCPUs (AMD EPYC).", "Together these used 38 vCPU-minutes."]}}